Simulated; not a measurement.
{"reaction": "[Cu(C₅H₅N)(H₂O)₄]²⁺ + e⁻ ⇌ [Cu(C₅H₅N)(H₂O)₂]⁺ + 2 H₂O", "what": "Reduction of Cu(II) with 1 × pyridine, at a net charge of +2, to Cu(I), with no proton", "ligand": {"name": "pyridine", "as_a_neutral_molecule": "C₅H₅N", "SMILES_without_its_movable_protons,_and_with_its_donors_numbered": "c1cccc[n:1]1"}, "about": "An equilibrium in water at 25 °C and infinite dilution, of the sort that decides what wet etches, cleans and polishes dissolve and keep in solution. A complex here has one central atom, and is given in its lowest form found, with whatever number of bound waters that has. Ions and ligands are crossed to fill series, so many of these species would really precipitate, polymerise or react further, or form too slowly to be seen, and none of that is considered.", "series": ["Reduction of M(II) with 1 × pyridine, at a net charge of +2, to M(I), with no proton", "Reduction of Cu(II) with 1 × L, at a net charge of +2, to Cu(I), with no proton", "Reduction of Cu(II) with n × pyridine, at a net charge of +2, to Cu(I), with no proton", "Reduction of Cu(II) with 1 × pyridine, at a net charge of q, to Cu(I), with no proton"], "method": {"solvent": "There are two models of the water, both inside a continuum. The fuller one gives each solute 12 explicit outer waters, beyond any that are bound to its centre. The other has no outer waters. The continuum has no hydrogen bonds, and hydrates small or highly charged ions too weakly, so without outer waters a reaction that neutralises charge is often too favourable by many powers of ten.", "structures": "The learned potential OrbMol-v2, with a cheap continuum and corrections from DFT, searched the number of bound waters, the donors, the protons' places, the shape and the conformation. The lowest forms were then relaxed in B3LYP-D4 by PySCF, in C-PCM water with SMD's radii, with def2-SVP on H to F, def2-TZVP on heavier atoms (less the main groups' f functions), and diffuse functions on N, chalcogens and halogens. They were ranked by their free energy in ωB97M-V, the main method, less 8 kJ/mol for each bound water, which is our estimate of its gain from outer waters. The lowest was given outer waters, as were any close second and any likely form with one or two more bound waters, which may last only among outer ones. The lowest of those was then taken, by that method and the potential's vibrations, or by DFT's own where those were in doubt. It's used in every method. The model with no outer waters uses the form from which that cluster was begun, which needn't be its own lowest. Except under its clusters, a species is described below as it is with no outer waters.", "outer_waters": "The learned potential searched about 250 arrangements of the outer waters on that form, and B3LYP-D4 relaxed the whole of the likeliest cluster in which the solute keeps its protons and ligands. Its vibrations are from one-sided differences of DFT's forces, less the potential's estimate of their anharmonic error. A solute X has the chemical potential of X(H₂O)₁₂, less that of (H₂O)₁₂ at a twelfth of the liquid's concentration. One minimum so stands for the liquid's many arrangements. Bound waters may come off as it relaxes, which leaves more than 12 outer ones, and those further ones are subtracted at water's own chemical potential. The solute's conformation isn't searched again among the waters, so it may keep an inner hydrogen bond that they would really open. A free ligand, or an ion with only water's ligands, usually has the mean of two or three independent searches. Any CCSD(T) value with outer waters is ωB97M-V's, plus what CCSD(T) changes in the reaction without them, in which each proton is for this counted as H₃O⁺ less H₂O. There is none if a species has another form among the waters.", "free_energies": "All methods share the terms for nuclear motion: a rigid rotor with B3LYP-D4's unscaled harmonic vibrations, from differences of its forces, with Grimme's free-rotor entropy for modes under about 100 cm⁻¹. Small imaginary wavenumbers, which waters' nearly free turns often give, count as real. The terms include the spin's multiplicity and the symmetry number, which for a complex and its clusters is that of its donors on the nearest ideal polyhedron, halved if it's chiral and its ligand isn't. A linear complex has the whole molecule's, if that is larger. Other forms, conformers and orbital degeneracy aren't counted. Solutes are at 1 mol/L, and water is the pure liquid.", "energies": "Final energies are single points by PySCF, in the def2-TZVPD basis with density fitting, in SMD's continuum of water at 25 °C, with SMD18's radii for Br and I and at least 2 Å for each metal. Elements past Kr have def2's scalar-relativistic core potentials, and there is no other relativity, no spin–orbit coupling and no counterpoise correction. The second continuum is C-PCM, with 1.2 times the van der Waals radii (1.32 Å for H, and at least 2.4 Å for metals) and no surface tensions. The values in a vacuum are on the same structures. There most ions with two or more negative charges don't bind their last electrons, which only the basis holds in. Open shells are unrestricted. Several fillings of the centre's open shell were tried where its levels lie close.", "water": "With outer waters, a water molecule's chemical potential is the step from (H₂O)₁₂ to (H₂O)₁₃, by the means of about 16 searches of each. Without them, it's that of one molecule in the continuum, at 55.34 mol/L.", "protons": "With outer waters, the proton's chemical potential is calculated, as the step from (H₂O)₁₂ to H⁺(H₂O)₁₂. Without them it isn't calculated: its hydration free energy is −1112.5 kJ/mol, which Tissandier and colleagues derived from measurements (as given by Kelly, Cramer and Truhlar, J. Phys. Chem. B 111, 408).", "electrons": "The electron is at the standard hydrogen electrode, with H₂ gas at 1 bar calculated in the same method.", "properties": "Charges, spins and Wiberg's bond orders are of ωB97M-V's orbitals in SMD, in intrinsic atomic orbitals that are built on the free atoms' Hartree–Fock orbitals. The frontier levels are that calculation's too, where the lowest empty one is often a diffuse state, and the dipole is about the centre of mass.", "tests": "Of 464 species that were searched again with twice the starts, 13 came out over 14 kJ/mol lower with outer waters, which is 2.5 powers of ten in a constant, and 13 as much higher. The largest fall was 25 kJ/mol. Of 925 searches of outer waters on ions that had several, 1 ended over 25 kJ/mol above their middle one, or the lower of two. Such a stray is left out, but wouldn't be noticed in a complex with a ligand, which nearly always has only one. In 189 reactions with no outer waters, ωB97M-V/def2-QZVPPD was 2.9 kJ/mol from the main method on average (4.2% of their free energies' mean size). In 189 reactions with no outer waters, ωB97M-V by Psi4 was 0.9 kJ/mol from the main method on average (1.3% of their free energies' mean size).", "runs": "The runs below include those on rival forms, whose warnings needn't apply to the forms that are used."}, "results": [{"model": "with 12 outer waters", "equation": "[Cu(C₅H₅N)(H₂O)₄]²⁺ + e⁻ ⇌ [Cu(C₅H₅N)(H₂O)₂]⁺ + 2 H₂O", "known_error": "Against 76 potentials that were measured, or follow from measured constants, ωB97M-V's values with 12 outer waters were 0.20 V off on average (34% of their mean size), with a mean error of +0.12. The other methods' average misses were: PBE0-D3(BJ) 0.19, r²SCAN-D4 0.31, CCSD(T) 0.08 (on 12). Between like-charged cases that differ only in the ion or the ligand, the 104 changes were off by 35% of their measured mean size, and 96% of the 83 of 0.2 V or more had the right sign. Within one oxidation state, the 46 changes were off by 14% of their measured mean size, and 100% of the 35 of 0.2 V or more had the right sign. The check of ωB97M-V, whose marks were 0.3 V, 50% and 85%, was passed. For the 13 with this case's charges, the mean error was +0.08, with a standard deviation of 0.17. For the 12 with this ion, the mean error was −0.09, with a standard deviation of 0.09. Too few have this ligand to give an error for those.", "scatter": "Independent searches of one solute's outer waters scatter by about 6 kJ/mol, which here is a standard deviation of about 0.08 in the value.", "standard potential against the hydrogen electrode, in V": {"ωB97M-V": 0.15, "PBE0-D3(BJ)": 0.28, "r²SCAN-D4": 0.04}, "agreement": "The 3 methods agree in sign, and span 0.24, or 160% of ωB97M-V's value. They share the structures and the model of the water, whose errors aren't in that spread."}, {"model": "with no outer waters", "equation": "[Cu(C₅H₅N)(H₂O)₄]²⁺ + e⁻ ⇌ [Cu(C₅H₅N)(H₂O)₂]⁺ + 2 H₂O", "known_error": "Against 76 potentials that were measured, or follow from measured constants, ωB97M-V's values with no outer waters were 0.47 V off on average (83% of their mean size), with a mean error of +0.43. The other methods' average misses were: PBE0-D3(BJ) 0.36, r²SCAN-D4 0.27, LC-ωPBE-D3(BJ) 0.44, CCSD(T) 0.29 (on 12). Between like-charged cases that differ only in the ion or the ligand, the 104 changes were off by 29% of their measured mean size, and 99% of the 83 of 0.2 V or more had the right sign. Within one oxidation state, the 46 changes were off by 18% of their measured mean size, and 100% of the 35 of 0.2 V or more had the right sign. The check of ωB97M-V, whose marks were 0.3 V, 50% and 85%, was missed. For the 13 with this case's charges, the mean error was +0.54, with a standard deviation of 0.17. For the 12 with this ion, the mean error was +0.38, with a standard deviation of 0.18. Too few have this ligand to give an error for those.", "standard potential against the hydrogen electrode, in V": {"ωB97M-V": 0.81, "PBE0-D3(BJ)": 0.61, "r²SCAN-D4": 0.45, "LC-ωPBE-D3(BJ)": 0.83}, "agreement": "The 4 methods agree in sign, and span 0.38, or 47% of ωB97M-V's value. They share the structures and the model of the water, whose errors aren't in that spread.", "in_another_continuum": {"ωB97M-V in C-PCM": 1.0}}], "free_energy's_parts_kJ_per_mol, with H₂ as the reductant": {"ωB97M-V energy in a vacuum": 595.4, "ωB97M-V SMD solvation": 522.6, "the protons' cited hydration": -1112.5, "B3LYP-D4 nuclear motion, with spin and symmetry": -83.5, "total with no outer waters": -78.1, "ωB97M-V change to the model with outer waters": 63.4, "total with 12 outer waters": -14.7}, "species": [{"species": "[Cu(C₅H₅N)(H₂O)₄]²⁺", "spin": "doublet", "spins_tried": ["doublet"], "ωB97M-V_⟨S²⟩": 0.752, "coordination_number": 5, "shape": "square pyramidal", "opposite_each_other": ["H₂O and H₂O", "H₂O and ring N of C₅H₅N"], "bonds_to_the_centre": [{"donor": "ring N of C₅H₅N", "B3LYP-D4_lengths_Å": [1.977], "ωB97M-V_bond_orders": [0.28]}, {"donor": "H₂O", "B3LYP-D4_lengths_Å": [2.024, 2.033, 2.035, 2.235], "ωB97M-V_bond_orders": [0.17, 0.18, 0.17, 0.07]}], "ωB97M-V_charges_e": {"Cu": 1.44, "C₅H₅N": 0.19, "H₂O, on average": 0.09}, "ωB97M-V_spin_on_the_centre": 0.75, "most_positive_proton": {"on": "O", "ωB97M-V_charge_e": 0.444, "B3LYP-D4_bond_length_Å": 0.973}, "ωB97M-V_levels_eV": {"highest filled": -10.191, "lowest empty": -1.171}, "ωB97M-V_dipole_D": 7.37, "ωB97M-V_SMD_solvation_energy_kJ_per_mol": -834.1, "B3LYP-D4_zero_point_energy_kJ_per_mol": 498.4, "symmetry_number": 1, "searched": {"relaxations by the learned potential": 176, "constitutions ranked by DFT": 4, "forms that DFT began to relax": 9}, "other_forms": [{"form": "[Cu(C₅H₅N)(H₂O)₅]²⁺", "spin": "doublet", "shape": "octahedral", "donors": {"ring N of C₅H₅N": 1, "H₂O": 5}, "free_energy_above_it_with_no_outer_waters_kJ_per_mol": {"ωB97M-V": 0.7, "PBE0-D3(BJ)": 4.8, "r²SCAN-D4": 0.7, "LC-ωPBE-D3(BJ)": 7.8}}], "B3LYP-D4_harmonic_wavenumbers_cm⁻¹": "65i 34 51 65 70 82 103 114 116 126 174 187 199 211 218 242 308 370 380 382 401 444 464 480 485 520 656 660 662 674 686 705 778 887 975 1016 1044 1050 1055 1087 1097 1151 1222 1329 1373 1479 1512 1580 1585 1589 1591 1628 1660 3206 3216 3220 3227 3230 3730 3731 3734 3757 3802 3807 3808 3831", "B3LYP-D4_atoms_Å": "Cu 0.000 0.000 0.000; C -2.573 0.771 -1.096; C -3.788 1.445 -1.171; C -4.101 2.384 -0.184; C -3.187 2.617 0.846; C -1.991 1.907 0.857; N -1.699 1.005 -0.100; H -2.283 0.028 -1.841; H -4.472 1.232 -1.993; H -5.047 2.928 -0.218; H -3.391 3.340 1.637; H -1.246 2.056 1.640; O -0.976 -1.662 0.648; O 0.332 -0.536 -2.144; O 1.056 1.740 -0.023; O 1.748 -0.916 0.449; H -0.570 -2.499 0.364; H -1.915 -1.727 0.404; H -0.227 -1.268 -2.453; H 0.146 0.192 -2.759; H 1.991 1.619 -0.262; H 0.716 2.426 -0.621; H 1.706 -1.527 1.205; H 2.095 -1.442 -0.293", "forms_compared_with_outer_waters": {"about": "Each is from its own search, and as DFT left it. Their free energies are by ωB97M-V and the learned potential's vibrations, and are unsure by about 10 kJ/mol. ", "forms": [{"form": "[Cu(C₅H₅N)(H₂O)₄]²⁺", "spin": "doublet", "shape": "square pyramidal", "donors": {"ring N of C₅H₅N": 1, "H₂O": 4}, "free_energy_kJ_per_mol": 0}, {"form": "[Cu(C₅H₅N)(H₂O)₅]²⁺", "spin": "doublet", "shape": "octahedral", "donors": {"ring N of C₅H₅N": 1, "H₂O": 5}, "free_energy_kJ_per_mol": 7}]}, "its_clusters_with_outer_waters": [{"hydrogen_bonds_given_to_the_outer_waters": 8, "hydrogen_bonds_taken_from_them": 1, "ωB97M-V_charge_on_them_e": 0.55, "B3LYP-D4_bonds_to_the_centre_Å": {"ring N of C₅H₅N": [2.006], "H₂O": [2.003, 2.004, 2.017, 2.305]}, "ωB97M-V_chemical_potential_less_that_with_no_outer_waters_kJ_per_mol": -35.6}], "the_first_cluster's_B3LYP-D4_atoms_Å": "Cu 0.000 0.000 0.000; C -2.534 0.918 -1.138; C -3.656 1.722 -1.309; C -3.787 2.871 -0.526; C -2.789 3.175 0.402; C -1.693 2.323 0.513; N -1.575 1.219 -0.245; H -2.394 0.007 -1.720; H -4.410 1.445 -2.047; H -4.658 3.522 -0.637; H -2.850 4.060 1.038; H -0.888 2.522 1.221; O -1.200 -1.558 0.446; O 0.243 -0.559 -2.223; O 1.228 1.583 -0.029; O 1.528 -1.101 0.685; H -1.185 -2.200 -0.308; H -2.147 -1.355 0.660; H -0.208 -1.429 -2.295; H -0.228 0.074 -2.821; H 2.192 1.336 -0.107; H 1.058 2.168 -0.813; H 1.260 -1.989 1.042; H 2.234 -1.303 0.020; O 3.394 1.936 -3.044; H 3.178 1.012 -3.344; H 4.017 2.299 -3.692; O -0.731 -3.083 -1.747; H 0.133 -3.544 -1.601; H -1.307 -3.709 -2.210; O 2.621 -1.886 -5.902; H 1.938 -1.540 -6.498; H 2.425 -2.834 -5.834; O 1.055 -3.647 1.491; H 1.272 -3.978 0.588; H 0.111 -3.833 1.606; O 2.674 -0.623 -3.450; H 2.624 -1.081 -4.322; H 1.757 -0.625 -3.077; O 3.826 1.042 -0.437; H 3.844 1.427 -1.343; H 3.839 0.078 -0.591; O 5.994 -2.583 -0.719; H 6.579 -1.826 -0.554; H 6.402 -3.048 -1.466; O 0.994 2.989 -2.329; H 1.891 2.736 -2.668; H 0.971 3.958 -2.322; O 1.752 -4.039 -1.140; H 2.177 -4.810 -1.546; H 2.405 -3.296 -1.201; O -0.737 1.439 -3.795; H -0.155 2.096 -3.342; H -0.392 1.382 -4.699; O 3.399 -1.830 -1.146; H 4.346 -2.089 -1.034; H 3.289 -1.462 -2.058; O -3.705 -0.969 1.249; H -4.281 -0.543 0.594; H -4.214 -1.731 1.568"}, {"species": "[Cu(C₅H₅N)(H₂O)₂]⁺", "spin": "singlet", "coordination_number": 3, "shape": "distorted T-shaped", "opposite_each_other": ["H₂O and ring N of C₅H₅N"], "bonds_to_the_centre": [{"donor": "ring N of C₅H₅N", "B3LYP-D4_lengths_Å": [1.926], "ωB97M-V_bond_orders": [0.26]}, {"donor": "H₂O", "B3LYP-D4_lengths_Å": [1.986, 2.28], "ωB97M-V_bond_orders": [0.16, 0.07]}], "ωB97M-V_charges_e": {"Cu": 0.74, "C₅H₅N": 0.13, "H₂O, on average": 0.07}, "most_positive_proton": {"on": "O", "ωB97M-V_charge_e": 0.441, "B3LYP-D4_bond_length_Å": 0.971}, "ωB97M-V_levels_eV": {"highest filled": -8.855, "lowest empty": 0.522}, "ωB97M-V_dipole_D": 5.16, "ωB97M-V_SMD_solvation_energy_kJ_per_mol": -249.9, "B3LYP-D4_zero_point_energy_kJ_per_mol": 364.2, "symmetry_number": 1, "searched": {"relaxations by the learned potential": 176, "constitutions ranked by DFT": 4, "forms that DFT began to relax": 9}, "other_forms": [{"form": "[Cu(C₅H₅N)(H₂O)₃]⁺", "spin": "singlet", "shape": "tetrahedral", "donors": {"ring N of C₅H₅N": 1, "H₂O": 3}, "free_energy_above_it_with_no_outer_waters_kJ_per_mol": {"ωB97M-V": 7.8, "PBE0-D3(BJ)": 8.3, "r²SCAN-D4": 3.0, "LC-ωPBE-D3(BJ)": 10.4}}, {"form": "[Cu(C₅H₅N)(H₂O)]⁺", "spin": "singlet", "shape": "linear", "donors": {"ring N of C₅H₅N": 1, "H₂O": 1}, "free_energy_above_it_with_no_outer_waters_kJ_per_mol": {"ωB97M-V": -3.2, "PBE0-D3(BJ)": -4.4, "r²SCAN-D4": 1.0, "LC-ωPBE-D3(BJ)": -5.4}}], "B3LYP-D4_harmonic_wavenumbers_cm⁻¹": "16 53 62 76 96 114 141 173 196 233 321 377 397 406 434 444 591 660 663 708 776 892 974 1017 1042 1048 1056 1085 1092 1149 1224 1318 1373 1474 1510 1578 1581 1625 1658 3201 3213 3216 3223 3228 3748 3760 3820 3840", "B3LYP-D4_atoms_Å": "Cu 0.000 0.000 0.000; C 1.311 1.767 -1.812; C 2.153 2.791 -2.238; C 2.878 3.509 -1.285; C 2.732 3.176 0.064; C 1.869 2.141 0.412; N 1.168 1.445 -0.509; H 0.729 1.184 -2.528; H 2.233 3.014 -3.303; H 3.547 4.318 -1.589; H 3.277 3.708 0.845; H 1.727 1.853 1.456; O -0.359 -1.374 -1.784; O -1.105 -1.202 1.130; H -0.254 -0.941 -2.646; H -1.251 -1.757 -1.806; H -1.800 -1.690 0.656; H -1.541 -0.806 1.902", "forms_compared_with_outer_waters": {"about": "Each is from its own search, and as DFT left it. Their free energies are by ωB97M-V and the learned potential's vibrations, and are unsure by about 10 kJ/mol. ", "forms": [{"form": "[Cu(C₅H₅N)(H₂O)₂]⁺", "spin": "singlet", "shape": "T-shaped", "donors": {"ring N of C₅H₅N": 1, "H₂O": 2}, "free_energy_kJ_per_mol": 0}, {"form": "[Cu(C₅H₅N)(H₂O)₃]⁺", "spin": "singlet", "shape": "tetrahedral", "donors": {"ring N of C₅H₅N": 1, "H₂O": 3}, "free_energy_kJ_per_mol": 2}]}, "its_clusters_with_outer_waters": [{"hydrogen_bonds_given_to_the_outer_waters": 4, "hydrogen_bonds_taken_from_them": 2, "ωB97M-V_charge_on_them_e": 0.2, "B3LYP-D4_bonds_to_the_centre_Å": {"ring N of C₅H₅N": [1.924], "H₂O": [1.945, 2.329]}, "ωB97M-V_chemical_potential_less_that_with_no_outer_waters_kJ_per_mol": 2.7}], "the_first_cluster's_B3LYP-D4_atoms_Å": "Cu 0.000 0.000 0.000; C 2.465 1.191 -0.741; C 3.493 2.128 -0.776; C 3.353 3.312 -0.047; C 2.184 3.513 0.690; C 1.201 2.527 0.678; N 1.337 1.383 -0.026; H 2.539 0.256 -1.295; H 4.386 1.924 -1.369; H 4.143 4.066 -0.054; H 2.028 4.422 1.273; H 0.277 2.646 1.245; O 0.560 -1.373 -1.796; O -1.400 -1.250 0.510; H 0.773 -0.879 -2.629; H -0.238 -1.919 -1.960; H -1.708 -1.850 -0.217; H -2.159 -1.057 1.140; O -2.068 -2.745 4.026; H -1.261 -2.884 3.474; H -2.521 -3.602 4.032; O -0.920 -5.332 -0.863; H -1.531 -5.779 -0.258; H -0.118 -5.132 -0.318; O -5.785 -1.607 1.476; H -5.859 -1.543 0.511; H -5.996 -2.534 1.673; O 0.102 -2.755 2.323; H 0.466 -3.535 1.846; H -0.411 -2.269 1.637; O 1.270 -4.638 0.633; H 1.835 -3.941 0.207; H 1.878 -5.333 0.926; O 4.008 0.101 -3.778; H 4.439 -0.253 -4.570; H 4.310 -0.484 -3.037; O 4.806 -1.447 -1.667; H 5.379 -2.182 -1.932; H 4.033 -1.872 -1.214; O 2.459 -1.301 2.087; H 1.597 -1.739 2.285; H 2.259 -0.353 2.058; O 1.284 0.092 -3.959; H 2.276 0.083 -3.935; H 1.048 -0.306 -4.810; O -3.241 -0.864 2.338; H -4.135 -1.158 2.048; H -2.930 -1.543 2.983; O 2.610 -2.490 -0.402; H 1.873 -2.098 -0.935; H 2.603 -1.987 0.449; O -1.763 -2.875 -1.591; H -1.528 -3.813 -1.354; H -2.541 -2.921 -2.166"}], "run_times": ["a search by a learned potential (OrbMol-v2, with a cheap continuum), with single points and forces by B3LYP-D4 in C-PCM water in PySCF, 2 runs (21 to 27 atoms): 403 to 549 s each on 8 vCPUs (AMD EPYC, Intel Xeon).", "relaxation of the likeliest forms by B3LYP-D4 in C-PCM water, in PySCF (27 atoms): 1,674 s on 16 vCPUs (AMD EPYC).", "a search by a learned potential (OrbMol-v2, with a cheap continuum), with single points by B3LYP-D4 in C-PCM water in PySCF (3 atoms): 18 s on 8 vCPUs (AMD EPYC).", "relaxation of the likeliest forms by B3LYP-D4 in C-PCM water, in PySCF (3 atoms): 17 s on 4 vCPUs (AMD EPYC).", "vibrations by B3LYP-D4 in C-PCM water, in PySCF, 2 runs (2 to 3 atoms): 5 to 7 s each on 4 vCPUs (AMD EPYC).", "def2-TZVPD single points in PySCF, in four functionals in SMD water, and in ωB97M-V also in C-PCM and a vacuum, 10 runs (2 to 27 atoms): 5 to 2,213 s each on 4 vCPUs (AMD EPYC, Intel Xeon).", "vibrations by B3LYP-D4 in C-PCM water, in PySCF, 5 runs (15 to 27 atoms): 155 to 1,242 s each on 16 vCPUs (AMD EPYC).", "a search of outer waters by a learned potential (OrbMol-v2, with a cheap continuum), 4 runs (54 to 63 atoms): 873 to 1,628 s each on 32 vCPUs (AMD EPYC, Intel Xeon).", "relaxation with outer waters by B3LYP-D4 in C-PCM water, in PySCF, 2 runs (60 to 63 atoms): 1,298 to 1,520 s each on 32 vCPUs (AMD EPYC).", "def2-TZVPD single points in PySCF, in three functionals in SMD water, 3 runs (57 to 63 atoms): 1,120 to 1,978 s each on 32 vCPUs (AMD EPYC).", "vibrations with outer waters by B3LYP-D4 in C-PCM water, in PySCF, 6 runs (54 to 60 atoms): 1,929 to 3,724 s each on 32 vCPUs (AMD EPYC, Intel Xeon).", "relaxation of the likeliest forms by B3LYP-D4 in C-PCM water, in PySCF (21 atoms): 825 s on 8 vCPUs (Intel Xeon).", "relaxation with outer waters by B3LYP-D4 in C-PCM water, in PySCF, 2 runs (54 to 57 atoms): 973 to 1,450 s each on 16 vCPUs (AMD EPYC).", "def2-TZVPD single points in PySCF, in three functionals in SMD water (54 atoms): 1,660 s on 16 vCPUs (AMD EPYC).", "relaxation by B3LYP-D4 in C-PCM water, in PySCF (2 atoms): 17 s on 4 vCPUs (AMD EPYC)."]}